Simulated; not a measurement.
{"formula": "KNaGa2I4", "space_group": "P2/m", "property": "Bader charges", "method": {"name": "r²SCAN+rVV10, with Bader's analysis of the density", "program": "our DFT code", "known_error": "In our tests on over 100 crystals, our DFT code's and VASP's mean charges of an element differed by 0.01 e in the median, and by about 0.3 e at most, in perchlorates, where our DFT code's match a calculation with all the electrons."}, "notes": ["A Bader charge is not an oxidation state: in a salt it's usually smaller, and in an alloy it also counts how the atoms share the space.", "Our own script averages the atoms' charges, and gives any maximum of the density on a bond between two like atoms of a non-metal or metalloid to those atoms.", "The values leave out spin–orbit coupling.", "The remaining notes are on the crystal's structure and ground state.", "The gap of a halide in r²SCAN+rVV10 is typically 25 to 35% too narrow, by our tests."], "values": {"mean_charges_e": {"K": 0.8, "Na": 0.87, "Ga": 0.57, "I": -0.71}, "mean_basin_volumes_Å3": {"K": 21.4, "Na": 10.9, "Ga": 25.3, "I": 52.6}}, "structure": {"cell": {"a": 8.139, "b": 4.682, "c": 8.153, "beta": 109.28}, "sites": [["K", "1a", 0, 0, 0], ["Na", "1f", 0, 0.5, 0.5], ["Ga", "1e", 0.5, 0.5, 0], ["Ga", "1g", 0.5, 0, 0.5], ["I", "2m", 0.2501, 0, 0.7391], ["I", "2n", 0.2582, 0.5, 0.2642]], "relaxed_in": "r²SCAN+rVV10", "starting_structure": "a calculated one from the Alexandria database"}, "ground_state": {"method": "r²SCAN+rVV10", "program": "our DFT code", "energy_above_hull_meV_per_atom": 117, "magnetic_order": "none"}, "run_times": {"this_property": ["Our DFT code, r²SCAN+rVV10 single point with Bader charges (8 atoms, 120 k-points): 45 s on 4 vCPUs (Intel Xeon)."]}}